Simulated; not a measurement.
{"formula": "SrMg2GeSi", "space_group": "I4mm", "property": "relaxed structure and formation energy", "method": {"name": "r²SCAN", "program": "dft", "known_error": "On alloys and other crystals with few anions or none in our tests, it missed measured formation enthalpies by 0.05 eV per atom and volumes by 1.5% on average. Its competing phases and elements may have used any of our builds. Put on one zero, their energies agreed within 0.13 meV per atom in nine of ten, but about one magnetic run in fifty ended in another state."}, "notes": ["A learned potential took the relaxation's first steps, and DFT finished it. No distortion of lower symmetry was looked for, except any that an order of spins or orbitals brings, so the crystal may be unstable against one.", "The hull is built from a list of measured and predicted phases of these elements, in the same method. Most of those were relaxed by a learned potential and then loosely by DFT, which in a few left the potential's cell as it was.", "The states at the Fermi level are averaged over about 0.1 eV.", "Our list of phases has no other structure of this formula, so none was compared."], "structure": {"cell": {"a": 4.507, "c": 11.294}, "sites": [["Sr", "2a", 0, 0, 0], ["Mg", "4b", 0, 0.5, 0.2492], ["Ge", "2a", 0, 0, 0.3896], ["Si", "2a", 0, 0, 0.6121]], "relaxed_in": "r²SCAN", "before_relaxation": {"source": "a calculated one from the Open Quantum Materials Database", "space_group": "I4mm", "cell": {"a": 4.506, "c": 11.397}, "sites": [["Sr", "2a", 0, 0, 0], ["Mg", "4b", 0, 0.5, 0.2482], ["Ge", "2a", 0, 0, 0.3899], ["Si", "2a", 0, 0, 0.6107]]}}, "values": {"formation_energy_eV_per_atom": -0.452, "energy_above_hull_meV_per_atom": 10, "cohesive_energy_eV_per_atom": 3.2, "band_gap_eV": 0.0, "states_at_fermi_level_per_eV_per_atom": 0.22, "unenhanced_sommerfeld_coefficient_mJ_per_K2_per_mol_of_atoms": 0.52, "density_g_per_cm3": 3.43, "volume_Å3_per_atom": 22.94, "magnetic_order": "none", "dimensions_of_bonding": 3, "is_polar": true, "nearest_neighbours_Å": {"Ge–Si": 2.51, "Mg–Si": 2.73, "Sr–Ge": 3.42}, "neighbours": {"Sr": "4 Ge at 3.42 Å, 4 Si at 3.43 Å and 8 Mg (4 at 3.61 and 4 at 3.62 Å)", "Mg": "2 Si at 2.73 Å, 2 Ge at 2.75 Å, 4 Mg at 3.19 Å and 4 Sr (2 at 3.61 and 2 at 3.62 Å)", "Ge": "1 Si at 2.51 Å, 4 Mg at 2.75 Å and 4 Sr at 3.42 Å", "Si": "1 Ge at 2.51 Å, 4 Mg at 2.73 Å and 4 Sr at 3.43 Å"}, "lowest_mixture_of_other_formulas": [{"formula": "SrMgSi2", "space_group": "Pnma", "share_of_atoms": 0.4, "formation_energy_eV_per_atom": -0.41, "structure_is_from": "the Materials Project"}, {"formula": "Mg2Ge", "space_group": "Fm-3m", "share_of_atoms": 0.3, "formation_energy_eV_per_atom": -0.351, "structure_is_from": "the Materials Project"}, {"formula": "SrMgGe", "space_group": "P4/nmm", "share_of_atoms": 0.3, "formation_energy_eV_per_atom": -0.64, "structure_is_by_analogy": true}], "energy_above_that_mixture_meV_per_atom": 10}, "notes_on_the_results": {"notes": ["The formation energy is relative to fcc Sr (ferromagnetic in r²SCAN, unlike the real metal; the moments lower that metal by about 8 meV per Sr atom), hcp Mg, diamond Ge and diamond Si.", "The relaxed crystal is itself among the listed phases, one from OQMD.", "No moments survive from a start with parallel spins.", "Its electrons could fill whole bands, but these overlap the next by at least 0.93 eV."]}, "run_times": {"relaxation_and_ground_state": ["The learned potential PET-MAD, first guess at the structure, which DFT may not use (5 atoms): 10 s on 4 vCPUs (AMD EPYC).", "r²SCAN single point, 4 runs (5 atoms): from 6 s (75 k-points, spin-polarised) to 13 s (864 k-points) on 4 vCPUs (AMD EPYC), summing to 35 s.", "r²SCAN relaxation (5 atoms, 400 k-points, 5 steps): 8 s on 4 vCPUs (AMD EPYC).", "r²SCAN single point with band energies (5 atoms, 400 k-points, bands at 184 k-points): 10 s on 4 vCPUs (AMD EPYC).", "Together these used 4.2 vCPU-minutes."]}}